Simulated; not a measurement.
{"formula": "LaPO4", "space_group": "P2_1/c", "property": "relaxed structure and ground state", "method": {"name": "vdW-DF-cx", "program": "VASP 6.6.1", "in_general": "The crystal is relaxed with density functional theory in VASP, a plane-wave PAW code, using vdW-DF-cx, a nonlocal van der Waals functional, with spin. DFT starts from a learned potential's guess (PET-MAD or PET-OMat) where that lies near the starting structure, and from the starting structure too where the guess goes far. A few collinear magnetic orders are tried wherever a moment survives, and the relaxation keeps the starting symmetry unless such an order lowers it. All this is at 0 K, for perfectly ordered crystals, without zero-point energy, spin–orbit coupling or a Hubbard U. VASP gives the energies, forces and stresses, and our own optimiser moves the atoms and the cell, with the stress corrected for the finite cutoff."}, "values": {"volume_Å3_per_atom": 12.69, "density_g_per_cm3": 5.1, "formation_energy_eV_per_atom": -3.138, "band_gap_eV": 4.77, "least_direct_gap_eV": 4.77, "magnetic_order": "none"}, "structure": {"cell": {"a": 6.482, "b": 7.068, "c": 8.27, "beta": 126.52}, "sites": [["La", "4e", 0.1792, 0.16, 0.2815], ["P", "4e", 0.3095, 0.6644, 0.1956], ["O", "4e", 0.1165, 0.6671, 0.619], ["O", "4e", 0.1966, 0.5068, 0.2519], ["O", "4e", 0.3302, 0.6087, 0.0242], ["O", "4e", 0.413, 0.2154, 0.127]], "relaxed_in": "vdW-DF-cx", "starting_structure": "a measured one from the Crystallography Open Database", "before_relaxation": {"space_group": "P2_1/c", "cell": {"a": 6.503, "b": 7.071, "c": 8.28, "beta": 126.59}, "sites": [["La", "4e", 0.1809, 0.1603, 0.2815], ["P", "4e", 0.3074, 0.6639, 0.1953], ["O", "4e", 0.1165, 0.6685, 0.6201], ["O", "4e", 0.1974, 0.5077, 0.2497], ["O", "4e", 0.327, 0.6071, 0.0252], ["O", "4e", 0.4176, 0.2168, 0.1277]]}}, "measured": ["Measured at an unlisted temperature: a = 6.503 Å, b = 7.071 Å, c = 8.280 Å and β = 126.59° (Ni et al., American Mineralogist 80, 21, 1995; COD 9001647). The relaxed volume is 0.4% smaller. In the measured cell, the relaxed fractional coordinates put every atom within 0.03 Å of its measured place."], "notes_on_the_results": {"notes": ["Relaxed LaPO₄: space group P2_1/c, 24 atoms in the primitive cell, 12.69 Å³ per atom, 5.10 g/cm³", "Neighbours: La has 9 O at 2.47 to 2.78 Å [1 more O at 3.17 Å]. P has 4 O (1 at 1.54, 2 at 1.55 and 1 at 1.56 Å). O1 has 1 P at 1.56 Å and 3 La (1 at 2.58, 1 at 2.66 and 1 at 2.78 Å). O2 has 1 P at 1.55 Å and 2 La at 2.47 and 2.53 Å. O3 has 1 P at 1.55 Å and 2 La at 2.50 and 2.60 Å. O4 has 1 P at 1.54 Å and 2 La at 2.47 and 2.53 Å.", "Formation energy: −3.138 eV per atom, from double hcp La (space group P6_3/mmc), black P (space group Cmce; measured enthalpies start from red P or else from white P, which lies higher) and O₂ molecules.", "Magnetism: no moments survive from a start with parallel spins.", "Band gap (vdW-DF-cx): 4.77 eV, direct, at the zone-boundary point k = (0.5, 0, 0). The conduction bands are as low at a point near k = (0.33, 0, −0.33), to within 0.01 eV. Here k is in the reciprocal axes of the conventional cell."]}, "run_times": {"this_calculation": ["VASP, vdW-DF-cx single point, 2 runs (24 atoms): 3.4 min (72 k-points) and 9.1 min (16 k-points, spin-polarised, light settings) on 32 vCPUs (AMD EPYC).", "The learned potential PET-OMat, finite-difference Hessian to precondition DFT's relaxation (24 atoms): 19 s on 4 vCPUs (AMD EPYC).", "VASP, vdW-DF-cx relaxation (24 atoms, 16 k-points, 3 steps): 4.0 min on 32 vCPUs (AMD EPYC).", "VASP, vdW-DF-cx single point with band energies (24 atoms, 36 k-points, bands at 129 k-points): 11 min on 32 vCPUs (AMD EPYC).", "Together these used 15 vCPU-hours."]}}